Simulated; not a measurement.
{"formula": "RbNaLi6Si2O8", "space_group": "C2/m", "property": "band gap under pressure", "method": {"name": "r²SCAN, from cells of slightly less and more volume with the shape and atoms relaxed, at 0 K", "program": "dft", "known_error": "In our tests of r²SCAN on nine mostly stiff crystals without moments, the gap's dE/d ln V was on average 1.0 eV from the measured one and its dE/dP 7 meV per GPa, though a soft crystal's error per GPa can be many times that."}, "notes": ["The remaining notes are on the crystal's structure and ground state.", "The gap in r²SCAN is typically 20 to 30% too narrow, by our tests."], "structure": {"cell": {"a": 15.65, "b": 6.291, "c": 7.775, "beta": 90.53}, "sites": [["Rb", "4i", 0.2447, 0, 0.4693], ["Na", "4g", 0, 0.252, 0], ["Li", "4i", 0.0671, 0, 0.2839], ["Li", "4i", 0.3587, 0, 0.1345], ["Li", "8j", 0.0715, 0.2534, 0.6276], ["Li", "8j", 0.1866, 0.2574, 0.1385], ["Si", "4i", 0.1461, 0, 0.8599], ["Si", "4i", 0.4293, 0, 0.7081], ["O", "4i", 0.0522, 0, 0.7633], ["O", "4i", 0.1313, 0, 0.0683], ["O", "4i", 0.3839, 0, 0.8979], ["O", "4i", 0.4674, 0, 0.2576], ["O", "8j", 0.1004, 0.281, 0.3902], ["O", "8j", 0.1948, 0.219, 0.8018]], "relaxed_in": "r²SCAN", "starting_structure": "a calculated one from the Materials Project"}, "values": {"gap_slope_with_pressure_meV_per_GPa": 87.3, "gap_slope_with_log_volume_eV": -6.21, "least_direct_gap_slope_with_log_volume_eV": -6.28, "hydrostatic_bulk_modulus_GPa": 71.1}, "ground_state": {"method": "r²SCAN", "program": "dft", "energy_above_hull_meV_per_atom": 0, "band_gap_eV": 5.62, "magnetic_order": "none"}, "notes_on_the_results": {"notes": ["With 2% less and more volume (steps of 0.02 in ln V), and the shape and atoms relaxed, the pressure changes by +1.51 and −1.34 GPa, which is a bulk modulus of 71.1 GPa. Each 1% of volume changes a by 0.39%, b by 0.24% and c by 0.37%, and the angles too.", "The r²SCAN gap changes by +124 meV when squeezed and by −124 meV when stretched, so dE/d ln V is −6.21 eV and dE/dP is 87.3 meV per GPa.", "The least direct gap changes by +126 meV when squeezed and by −126 meV when stretched, so its dE/d ln V is −6.28 eV and its dE/dP is 88.3 meV per GPa."]}, "run_times": {"this_property": ["r²SCAN relaxation in a fixed cell, 7 runs (36 atoms, 96 k-points): from 20 s (2 steps) to 42 s (6 steps) on 16 vCPUs (AMD EPYC), summing to 3.5 min.", "r²SCAN single point with band energies, 3 runs (36 atoms, bands at 44 k-points): from 12 s (24 k-points) to 14 s (30 k-points) on 16 vCPUs (AMD EPYC), summing to 39 s.", "Together these used 66 vCPU-minutes."]}}